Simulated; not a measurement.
{"formula": "Pd5AlTe", "space_group": "P4/mmm", "property": "orbital make-up of the electronic states", "method": {"name": "r²SCAN, with Löwdin's projections of the states", "program": "our DFT code", "known_error": "In our tests on 61 crystals, our DFT code and VASP agreed within 0.05 eV on a centre and 1 point on a share nine times in ten, but another choice of orbitals often changes a share by 10 to 60% of itself, and typically moves a centre by 0.1 eV, or by 0.3 for an early metal's d and 0.7 for a metal's p."}, "notes": ["Our DFT code projects the states on free atoms' orbitals, made orthogonal by Löwdin's method, and our own script averages over energy, so counts and shares are approximate.", "A shell's centre is the mean energy of the middle 80% of its filled states, over all its element's atoms, and its marks are the means around their 10% and 90% points. Its count includes its share of the bonds, so a formally empty shell has one too.", "Energies are from the Fermi level, and states are counted down to −12 eV, or −17 for Al 3p, Te 5s and Te 5p. A shell may have gaps between its marks, so its centre is a mean and needn't be a level. Weight in a distant band can pull a mark far out, and the centre too.", "Densities of states are of both spins, and are converged to about 5%, except beside narrow peaks and in dips. Those at the Fermi level are averaged over about 0.1 eV, so beside a steep edge they take in its tail.", "The rest of the states lies in shells that aren't named, such as most elements' outer s, or in no orbital, as between the atoms. Most metals' empty p shells aren't projected on, so their neighbours' counts and shares take in part of that weight.", "These states are calculated without spin–orbit coupling, which would split Te 5p."], "values": {"filled_shells": {"Pd 4d": {"electrons_per_atom": 9.3, "centre_eV": -3.33, "lower_mark_eV": -5.4, "upper_mark_eV": -1.6}, "Al 3p": {"electrons_per_atom": 1.9, "centre_eV": -4.27, "lower_mark_eV": -6.3, "upper_mark_eV": -1.4}, "Te 5s": {"electrons_per_atom": 1.7, "centre_eV": -13.02, "lower_mark_eV": -13.6, "upper_mark_eV": -6.9}, "Te 5p": {"electrons_per_atom": 4.1, "centre_eV": -4.93, "lower_mark_eV": -6.8, "upper_mark_eV": -1.2}}, "states_at_the_fermi_level_per_eV_per_atom": 0.46, "mean_states_per_eV_per_atom_in_ranges_from_the_fermi_level": {"−1.5 to 0 eV": 0.49, "−0.3 to 0 eV": 0.29, "0 to 0.3 eV": 0.56, "0 to 1.5 eV": 0.42}, "shares_at_the_fermi_level_percent": {"Pd 4d": 54, "Te 5p": 18, "Al 3p": 13, "Te 5s": 3, "the rest": 12}, "states_at_the_fermi_level_per_eV_per_atom_of_its_element": {"Pd 4d": 0.35, "Al 3p": 0.41, "Te 5s": 0.096, "Te 5p": 0.58}}, "structure": {"cell": {"a": 4.011, "c": 7.267}, "sites": [["Pd", "1a", 0, 0, 0], ["Pd", "4i", 0, 0.5, 0.2509], ["Al", "1c", 0.5, 0.5, 0], ["Te", "1b", 0, 0, 0.5]], "relaxed_in": "r²SCAN", "starting_structure": "a calculated one, made by putting other elements into a structure from the Materials Project or the Crystallography Open Database and relaxing it with the learned potential PET-OMat"}, "ground_state": {"method": "r²SCAN", "program": "our DFT code", "energy_above_hull_meV_per_atom": 13, "magnetic_order": "none"}, "notes_on_the_results": {"notes": ["Within 1.5 eV of the Fermi level the density of states, per eV and atom and averaged over about 0.1 eV, is highest (1.10) at the lower end of that range. Within 1.5 eV of the Fermi level it is lowest (0.15) at −0.60 eV."]}, "run_times": {"this_property": ["Our DFT code, r²SCAN single point with density of states (7 atoms, 405 k-points, 2,304-point k-mesh for the density of states): 31 s on 4 vCPUs (AMD EPYC)."]}}